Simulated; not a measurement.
{"formula": "Ca2Cu4AlSi3", "space_group": "P-4m2", "property": "orbital make-up of the electronic states", "method": {"name": "r²SCAN, with Löwdin's projections of the states", "program": "our DFT code", "known_error": "In our tests on 61 crystals, our DFT code and VASP agreed within 0.05 eV on a centre and 1 point on a share nine times in ten, but another choice of orbitals often changes a share by 10 to 60% of itself, and typically moves a centre by 0.1 eV, or by 0.3 for an early metal's d and 0.7 for a metal's p."}, "notes": ["Our DFT code projects the states on free atoms' orbitals, made orthogonal by Löwdin's method, and our own script averages over energy, so counts and shares are approximate.", "A shell's centre is the mean energy of the middle 80% of its filled states, over all its element's atoms, and its marks are the means around their 10% and 90% points. Its count includes its share of the bonds, so a formally empty shell has one too.", "Energies are from the Fermi level, and states are counted down to −12 eV, or −17 for Al 3p and Si 3p. A shell may have gaps between its marks, so its centre is a mean and needn't be a level. Weight in a distant band can pull a mark far out, and the centre too.", "Densities of states are of both spins, and are converged to about 5%, except beside narrow peaks and in dips. Those at the Fermi level are averaged over about 0.1 eV, so beside a steep edge they take in its tail.", "The rest of the states lies in shells that aren't named, such as most elements' outer s, or in no orbital, as between the atoms. Most metals' empty p shells aren't projected on, so their neighbours' counts and shares take in part of that weight.", "The empty d shell of Ca is projected on for the shares, and not for the counts.", "The d shell of Ca is wide enough to take in part of the neighbours' states, so its weight at the Fermi level can be too high."], "values": {"filled_shells": {"Cu 3d": {"electrons_per_atom": 9.7, "centre_eV": -3.7, "lower_mark_eV": -4.6, "upper_mark_eV": -2.6}, "Al 3p": {"electrons_per_atom": 2.5, "centre_eV": -3.45, "lower_mark_eV": -8.8, "upper_mark_eV": -0.5}, "Si 3p": {"electrons_per_atom": 3.5, "centre_eV": -3.0, "lower_mark_eV": -5.7, "upper_mark_eV": -0.6}}, "states_at_the_fermi_level_per_eV_per_atom": 0.35, "mean_states_per_eV_per_atom_in_ranges_from_the_fermi_level": {"−1.5 to 0 eV": 0.46, "−0.3 to 0 eV": 0.37, "0 to 0.3 eV": 0.33, "0 to 1.5 eV": 0.27}, "shares_at_the_fermi_level_percent": {"Si 3p": 42, "Ca 3d": 19, "Cu 3d": 14, "Al 3p": 10, "the rest": 15}, "states_at_the_fermi_level_per_eV_per_atom_of_its_element": {"Ca 3d": 0.33, "Cu 3d": 0.13, "Al 3p": 0.35, "Si 3p": 0.5}}, "structure": {"cell": {"a": 3.999, "c": 10.161}, "sites": [["Ca", "2g", 0, 0.5, 0.242], ["Cu", "1a", 0, 0, 0], ["Cu", "1b", 0.5, 0.5, 0], ["Cu", "2g", 0, 0.5, 0.6388], ["Al", "1c", 0.5, 0.5, 0.5], ["Si", "1d", 0, 0, 0.5], ["Si", "2g", 0, 0.5, 0.8719]], "relaxed_in": "r²SCAN", "starting_structure": "a calculated one from the Alexandria database"}, "ground_state": {"method": "r²SCAN", "program": "our DFT code", "energy_above_hull_meV_per_atom": 25, "magnetic_order": "none"}, "notes_on_the_results": {"notes": ["Within 1.5 eV of the Fermi level the density of states, per eV and atom and averaged over about 0.1 eV, is highest (0.54) at −1.25 eV. Within 1.5 eV of the Fermi level it is lowest (0.16) at +1.35 eV."]}, "run_times": {"this_property": ["Our DFT code, r²SCAN single point with density of states, 2 runs (10 atoms, 324 k-points, 2,023-point k-mesh for the density of states): 23 to 30 s each on 16 vCPUs (AMD EPYC).", "Of these, the runs added for the analysis of the shells (methods run: r²SCAN) used 8.0 vCPU-minutes.", "Of these, the runs added for the analysis of the Fermi level (methods run: r²SCAN) used 6.1 vCPU-minutes.", "A calculation may also rest on runs that weren't added for it."]}}